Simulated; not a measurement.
{"formula": "BaTbMn2O6", "space_group": "P2_1/c", "property": "Bader charges", "method": {"name": "r²SCAN+U (U = 1.7 eV on Mn), with Bader's analysis of the density", "program": "our DFT code", "known_error": "In our tests on ten compounds of lanthanides with 4f in the core, our DFT code's charge on the lanthanide was 0.03 to 0.08 e higher than VASP's, and no other element's differed by more."}, "notes": ["Sites are numbered by element in the order of the structure's list, and are given only where an element's atoms differ by 0.05 e or more.", "A Bader charge is not an oxidation state: in a salt it's usually smaller, and in an alloy it also counts how the atoms share the space.", "Our own script averages the atoms' charges, and gives any maximum of the density on a bond between two like atoms of a non-metal or metalloid to those atoms.", "Electrons between the atoms, as in an electride, count as an atom's unless the density has a maximum there.", "The remaining notes are on the crystal's structure and ground state.", "Tb is calculated as trivalent, with its 4f electrons held in the core, so their moment and levels are left out. Its PAW file is pslibrary's, regenerated with an added f projector that was set by agreement with VASP.", "r²SCAN+U can choose the wrong magnetic order, or give one to a crystal that really has none."], "caution": "The crystal's structure or ground state is in some doubt; see the notes after the results.", "structure": {"cell": {"a": 7.714, "b": 10.994, "c": 5.489, "beta": 90.41}, "sites": [["Ba", "4e", 0.0056, 0.1237, 0.2468], ["Tb", "4e", 0.4923, 0.6177, 0.236], ["Mn", "4e", 0.2574, 0.6244, 0.7522], ["Mn", "4e", 0.2583, 0.1256, 0.7458], ["O", "4e", 0.0001, 0.1343, 0.7558], ["O", "4e", 0.2461, 0.5149, 0.0285], ["O", "4e", 0.2794, 0.0131, 0.0235], ["O", "4e", 0.2944, 0.2394, 0.4626], ["O", "4e", 0.2971, 0.7349, 0.484], ["O", "4e", 0.4998, 0.5975, 0.7978]], "relaxed_in": "r²SCAN+U (U = 1.7 eV on Mn)", "starting_structure": "a calculated one from the Materials Project"}, "values": {"mean_charges_e": {"Ba": 1.56, "Tb": 2.22, "Mn": 1.89, "O": -1.26}, "charges_of_unlike_sites_e": {"O1": -1.3, "O2": -1.26, "O3": -1.26, "O4": -1.27, "O5": -1.28, "O6": -1.21}, "mean_basin_volumes_Å3": {"Ba": 20.1, "Tb": 13.5, "Mn": 7.1, "O": 11.4}}, "ground_state": {"method": "r²SCAN+U", "program": "our DFT code", "energy_above_hull_meV_per_atom": 51, "magnetic_order_without_4f_moments": "ferromagnetic"}, "notes_on_the_results": {"notes": ["The remaining notes are on the crystal's structure and ground state.", "The crystal's relaxation began in space group P-1 with 40 atoms in the primitive cell, and ended within 0.03 Å of the higher symmetry of space group P2_1/c.", "The gap depends on the magnetic order: on the k-points of the final runs in r²SCAN+U, an order with opposed spins at +16.9 meV per Mn has a gap of about 0.4 eV, where the given order has none.", "The crystal comes out as a metal with its U, which suits insulators: a U favours moments, and an order of charges or orbitals that would open a gap can be missed."]}, "run_times": {"this_property": ["Our DFT code, r²SCAN+U single point with Bader charges (40 atoms, 216 k-points, spin-polarised): 5.6 min on 32 vCPUs (Intel Xeon)."]}}